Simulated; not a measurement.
{"formula": "SrNi6Ga4", "space_group": "P-6m2", "property": "relaxed structure and formation energy", "method": {"name": "r²SCAN", "program": "dft", "known_error": "On alloys and other crystals with few anions or none in our tests, it missed measured formation enthalpies by 0.05 eV per atom and volumes by 1.5% on average. Its competing phases and elements may have used any of our builds. Put on one zero, their energies agreed within 0.13 meV per atom in nine of ten, but about one magnetic run in fifty ended in another state."}, "notes": ["A learned potential took the relaxation's first steps, and DFT finished it. No distortion of lower symmetry was looked for, except any that an order of spins or orbitals brings, so the crystal may be unstable against one.", "The hull is built from a list of measured and predicted phases of these elements, in the same method. Most of those were relaxed by a learned potential and then loosely by DFT, which in a few left the potential's cell as it was.", "In our tests the cohesive energies of 22 transition metals missed by 0.4 eV per atom on average, and a compound carries its elements' errors in proportion.", "The states at the Fermi level are averaged over about 0.1 eV.", "A label such as Ni1 counts that element's sites, in the structure's order.", "The formation energy is relative to fcc Sr (ferromagnetic in r²SCAN, unlike the real metal; the moments lower that metal by about 8 meV per Sr atom), ferromagnetic fcc Ni and α-Ga.", "Our list of phases has no other structure of this formula, so none was compared."], "structure": {"cell": {"a": 6.826, "c": 3.827}, "sites": [["Sr", "1a", 0, 0, 0], ["Ni", "3j", 0.5343, 0.4657, 0], ["Ni", "3k", 0.2101, 0.7899, 0.5], ["Ga", "1c", "1/3", "2/3", 0], ["Ga", "3k", 0.7982, 0.2018, 0.5]], "relaxed_in": "r²SCAN", "before_relaxation": {"source": "a calculated one from the Alexandria database", "space_group": "P-6m2", "cell": {"a": 6.916, "c": 3.86}, "sites": [["Sr", "1a", 0, 0, 0], ["Ni", "3j", 0.5349, 0.4651, 0], ["Ni", "3k", 0.2099, 0.7901, 0.5], ["Ga", "1c", "1/3", "2/3", 0], ["Ga", "3k", 0.7992, 0.2008, 0.5]]}}, "values": {"formation_energy_eV_per_atom": -0.314, "energy_above_hull_meV_per_atom": 73, "cohesive_energy_eV_per_atom": 4.05, "band_gap_eV": 0.0, "states_at_fermi_level_per_eV_per_atom": 0.54, "unenhanced_sommerfeld_coefficient_mJ_per_K2_per_mol_of_atoms": 1.28, "density_g_per_cm3": 7.73, "volume_Å3_per_atom": 14.04, "magnetic_order": "none", "dimensions_of_bonding": 3, "is_polar": false, "nearest_neighbours_Å": {"Ni–Ga": 2.38, "Sr–Ga": 3.06}, "neighbours": {"Sr": "6 Ga at 3.06 Å and 12 Ni (6 at 3.14 and 6 at 3.44 Å)", "Ni1": "5 Ga (1 at 2.38 and 4 at 2.47 Å), 6 Ni (2 at 2.71 and 4 at 2.82 Å) and 2 Sr at 3.44 Å", "Ni2": "4 Ga (2 at 2.40 and 2 at 2.44 Å), 6 Ni (2 at 2.52 and 4 at 2.82 Å) and 2 Sr at 3.14 Å", "Ga1": "9 Ni (3 at 2.38 and 6 at 2.40 Å)", "Ga2": "6 Ni (2 at 2.44 and 4 at 2.47 Å), 2 Ga at 2.69 Å and 2 Sr at 3.06 Å"}, "shortest_distances_of_other_pairs_Å": {"Sr–Sr": 3.83}, "lowest_mixture_of_other_formulas": [{"formula": "Ni3Ga", "space_group": "Pm-3m", "share_of_atoms": 0.455, "formation_energy_eV_per_atom": -0.278, "structure_is_from": "the Materials Project"}, {"formula": "SrNi2Ga3", "space_group": "Cmcm", "share_of_atoms": 0.409, "formation_energy_eV_per_atom": -0.506, "structure_is_by_analogy": true}, {"formula": "SrNi3Ga2", "space_group": "P6/mmm", "share_of_atoms": 0.136, "formation_energy_eV_per_atom": -0.39, "structure_is_from": "OQMD"}], "energy_above_that_mixture_meV_per_atom": 73}, "notes_on_the_results": {"notes": ["No lower state came from starting with parallel or opposed spins."]}, "run_times": {"relaxation_and_ground_state": ["The learned potential PET-OMat, first guess at the structure, which DFT may not use (11 atoms): 8 s on 4 vCPUs (AMD EPYC).", "r²SCAN single point, 11 runs (11 atoms): from 7 s (225 k-points, light settings) to 25 s (225 k-points, spin-polarised, light settings) on 4 vCPUs (AMD EPYC), summing to 2.7 min.", "r²SCAN single point, 3 runs (spin-polarised, light settings): from 14 s (22 atoms, 5×5×5 k-mesh) to 23 s (22 atoms, 162 k-points) on 16 vCPUs (AMD EPYC), summing to 52 s.", "r²SCAN relaxation (11 atoms, 360 k-points, 6 steps): 9 s on 16 vCPUs (AMD EPYC).", "r²SCAN single point with band energies (11 atoms, 360 k-points, bands at 144 k-points): 17 s on 16 vCPUs (AMD EPYC).", "Together these used 32 vCPU-minutes."]}}